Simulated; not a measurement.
{"formula": "TaIrSi", "space_group": "F-43m", "property": "relaxed structure and formation energy", "method": {"name": "r²SCAN", "program": "dft", "known_error": "On alloys and other crystals with few anions or none in our tests, it missed measured formation enthalpies by 0.05 eV per atom and volumes by 1.5% on average. Its competing phases and elements may have used any of our builds. Put on one zero, their energies agreed within 0.13 meV per atom in nine of ten, but about one magnetic run in fifty ended in another state."}, "notes": ["A learned potential took the relaxation's first steps, and DFT finished it. No distortion of lower symmetry was looked for, except any that an order of spins or orbitals brings, so the crystal may be unstable against one.", "The values with spin–orbit coupling rest on a further run, with no atom moved. All the others leave it out.", "The hull is built from a list of measured and predicted phases of these elements, in the same method. Most of those were relaxed by a learned potential and then loosely by DFT, which in a few left the potential's cell as it was.", "In our tests the cohesive energies of 22 transition metals missed by 0.4 eV per atom on average, and a compound carries its elements' errors in proportion.", "The formation energy is relative to bcc Ta, fcc Ir and diamond Si.", "In an intermetallic compound, boride, carbide or silicide of a transition metal, the gap in r²SCAN can be too wide as well as too narrow."], "structure": {"cell": {"a": 5.917}, "sites": [["Ta", "4a", 0, 0, 0], ["Ir", "4c", 0.25, 0.25, 0.25], ["Si", "4b", 0.5, 0.5, 0.5]], "relaxed_in": "r²SCAN", "before_relaxation": {"source": "a calculated one from the Alexandria database", "space_group": "F-43m", "cell": {"a": 5.949}, "sites": [["Ta", "4a", 0, 0, 0], ["Ir", "4c", 0.25, 0.25, 0.25], ["Si", "4b", 0.5, 0.5, 0.5]]}}, "values": {"formation_energy_eV_per_atom": -0.835, "energy_above_hull_meV_per_atom": 45, "cohesive_energy_eV_per_atom": 7.42, "band_gap_eV": 1.0, "gap_is_direct": false, "least_direct_gap_eV": 1.73, "density_g_per_cm3": 12.86, "volume_Å3_per_atom": 17.27, "magnetic_order": "none", "formation_energy_with_spin_orbit_eV_per_atom": -0.842, "band_gap_with_spin_orbit_eV": 0.96, "least_direct_gap_with_spin_orbit_eV": 1.74, "dimensions_of_bonding": 3, "is_polar": false, "nearest_neighbours_Å": {"Ir–Si": 2.56, "Ta–Ir": 2.56}, "neighbours": {"Ta": "4 Ir at 2.56 Å and 6 Si at 2.96 Å", "Ir": "4 Ta at 2.56 Å and 4 Si at 2.56 Å", "Si": "4 Ir at 2.56 Å and 6 Ta at 2.96 Å"}, "lowest_mixture_of_other_formulas": [{"formula": "Ta5Si3", "space_group": "I4/mcm", "share_of_atoms": 0.444, "formation_energy_eV_per_atom": -0.669, "structure_is_from": "the Materials Project"}, {"formula": "IrSi", "space_group": "Pnma", "share_of_atoms": 0.333, "formation_energy_eV_per_atom": -0.731, "structure_is_from": "the Materials Project"}, {"formula": "TaIr3", "space_group": "Pm-3m", "share_of_atoms": 0.222, "formation_energy_eV_per_atom": -0.751, "structure_is_from": "the Materials Project"}], "energy_above_that_mixture_meV_per_atom": -127}, "measured": ["Measured on TaSiIr (Pnma): volume 14.64 Å³/atom (diffraction)."], "notes_on_the_results": {"notes": ["The crystal lies 45 meV per atom above another structure of this formula, a measured one (COD 7222613) in space group Pnma. That structure has a formation energy of −0.880 eV per atom and 14.7 Å³ per atom, and is listed with 12 atoms in its primitive cell. On its own mesh of k-points, that structure's gap is zero in r²SCAN.", "No moments survive from a start with parallel spins.", "The band gap is indirect, from L to X. The least direct gap lies at X."]}, "run_times": {"relaxation_and_ground_state": ["The learned potential PET-MAD, first guess at the structure, which DFT may not use (3 atoms): 12 s on 4 vCPUs (AMD EPYC).", "r²SCAN single point, 3 runs (3 atoms): from 5 s (6×6×6 k-mesh, spin-polarised) to 5 s (5×5×5 k-mesh) on 4 vCPUs (Intel Xeon), summing to 15 s.", "r²SCAN relaxation (3 atoms, 6×6×6 k-mesh, 4 steps): 7 s on 4 vCPUs (Intel Xeon).", "r²SCAN single point with band energies, 2 runs (3 atoms, 6×6×6 k-mesh): 5 s (bands at 12 k-points) and 7 s (bands at 47 k-points) on 4 vCPUs (Intel Xeon).", "r²SCAN+SOC single point with band energies (3 atoms, 5×5×5 k-mesh, bands at 8 k-points): 8 s on 4 vCPUs (Intel Xeon).", "Together these used 3.6 vCPU-minutes."]}}